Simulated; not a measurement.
{"formula": "Mg2Ni4Si3", "space_group": "Cmce", "property": "optical response and colour of a metal", "method": {"name": "r²SCAN", "program": "dft", "known_error": "In our tests on 21 metals, its reflectance near 633 nm missed the measured one by 4 percentage points in the median, but by 19 to 28 in copper, TiN and AuAl₂, and in an earlier test by 38 in VN."}, "notes": ["The spectrum is that of independent particles, without local fields or spin–orbit coupling. The free electrons' damping isn't calculated, but taken as 0.1 eV. The transitions between bands are smeared by 0.1 eV, and their lifetimes, which would smooth peaks and dips, are left out.", "A reflectance is a flat surface's at normal incidence, and the colour is that of its mirror reflection in daylight. They and ε are means over polarisations. The film is free-standing and has that mean ε, and the sunlight is AM1.5G. The sphere is far smaller than the wavelength, and a value for a range is a mean over photon energy.", "The lowest plasmon is taken as the first energy at which ε₁ rises through zero with an ε₂ under 2, or under 5 if that zero is sharp. The strongest peak of energy loss can lie far higher. Over 8 eV ε₁ often grazes zero, so the plasmon can be many eV wide, and another zero could have counted. Its energy hasn't been tested against measurement."], "values": {"unscreened_plasma_energy_of_free_electrons_eV": 3.97, "least_unscreened_plasma_energy_over_polarisations_eV": 3.52, "polarisation_of_plasmon_and_onset": "along b", "lowest_plasmon_eV": 18.89, "interband_onset_eV": null, "reflectance_percent": {"450 nm": 48, "550 nm": 57, "633 nm": 59, "650 nm": 60}, "permittivity_at_633_nm": {"ε1": -4.5, "ε2": 16}, "interband_ε2": {"0.5 eV": 108, "0.75 eV": 55, "1 eV": 41, "1.25 eV": 30, "1.5 eV": 24, "2 eV": 16, "3 eV": 11, "5 eV": 8.3}, "plasmonic_quality_−ε1/ε2_at_633_nm": 0.29, "colour_CIELAB": {"L*": 80, "a*": -1, "b*": 8, "C*": 8}, "sunlight_absorbed_by_an_opaque_piece_percent": 36, "daylight_through_a_10_nm_film_percent": 28, "width_of_hyperbolic_range_eV": 0.0, "absorption_of_a_small_sphere_in_water_um2_per_um3": {"400 to 700 nm": 20, "700 to 1350 nm": 4.5}, "mean_interband_ε2_from_800_to_2500_nm": 45}, "structure": {"cell": {"a": 5.016, "b": 13.758, "c": 6.673}, "sites": [["Mg", "8f", 0, 0.0951, 0.398], ["Ni", "8e", 0.25, 0.4295, 0.25], ["Ni", "8f", 0, 0.176, 0.0154], ["Si", "4a", 0, 0, 0], ["Si", "8e", 0.25, 0.2624, 0.25]], "relaxed_in": "r²SCAN", "starting_structure": "a calculated one from the Alexandria database"}, "ground_state": {"method": "r²SCAN", "program": "dft", "energy_above_hull_meV_per_atom": 24, "magnetic_order": "none"}, "notes_on_the_results": {"notes": ["The free electrons' plasma energy is 3.97 eV (3.9 along a, 4.4 along b and 3.5 along c). The plasmon is given for light polarised along b, where the crystal conducts best. That polarisation's ε₁ first rises through zero at 2.85 eV, but with an ε₂ of 9.1 that is too damped to count as a plasmon. The lowest zero that is sharp, or has little loss, is the plasmon at 18.89 eV.", "For light polarised along b, the ε₂ of the transitions between bands is already over 1 at 0.3 eV, the lowest energy that is looked at, so no onset is given. A clear window, in which it stays under 1 just above the plasmon, is looked for only where the plasmon lies under 5 eV.", "At 633 nm, by axis, ε is −0.64 + 17i along a, −9.7 + 9.8i along b and −3.2 + 20i along c. Depending on the polarisation, it reflects 52% along a, 68% along b and 57% along c, a contrast of 16 points.", "The absorption of a small sphere of it in water has no strong, clear peak between 0.5 and 5 eV, but rises to 60 μm² per μm³ by 5 eV. The sphere's plasmon needs ε₁ near −3.5 and a small ε₂.", "From 3.47 eV to 4.59 eV, ε₁ is negative for one polarisation and positive for another, and that is the widest of several such stretches. But to count as hyperbolic it has to be larger in size than ε₂ in both, and no such range is 0.05 eV wide. Within that stretch it comes nearest at 4.38 eV, where ε is 0.67 + 9.6i along a, −0.68 + 9.7i along b and 0.56 + 9.0i along c."]}, "run_times": {"this_property": ["r²SCAN single point with independent-particle optics (18 atoms, 320 k-points, 80-point k-mesh for the optics, 219 bands, k·p interpolation between the k-points): 60 s on 16 vCPUs (AMD EPYC)."]}}